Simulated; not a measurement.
{"molecule": "YCl2(NEt2)", "what": "How dichloro(diethylamido)yttrium ionises, takes up an electron and breaks into ions, in the gas", "formula": "C4H10Cl2NY", "ligands": {"NEt2": "diethylamido"}, "about": "Each species is calculated as one molecule in vacuum, in its lowest form found. Molecules are chosen to fill series, and some have never been made.", "note": "YCl2(NEt2) has 2 further Y–C contacts at a bonding distance (2.93, 2.98 Å).", "series": ["The ions of MCl2(NEt2), in the gas", "The ions of YCl2X, in the gas", "Ions by the loss of Cl from MCl2(NEt2), in the gas", "Ions by the loss of Cl from YCl2X, in the gas", "Ions by the loss of NEt2 from MCl2(NEt2), in the gas", "Ions by the loss of X from YCl2X, in the gas"], "method": {"program": "PySCF 2.15.1, with density fitting. Our own code converges most of its orbitals, by direct minimisation, moves the atoms, and does some of its sums in a faster order.", "structures": "Relaxed in ωB97X-D3(BJ) and def2-TZVP (def2-SVP on C and H past 12 atoms), with core potentials beyond Kr, and with diffuse s and p functions for an anion. Differences of its forces gave the harmonic vibrations. Hirshfeld's charges and spins rest on spherical, spin-restricted Hartree–Fock atoms in their ground configurations, with fractional fillings.", "search": "A neutral's shapes, conformers and spins were searched with the learned potential OrbMol-v2, and then with DFT. Each ion was relaxed in its likely spins, first in def2-SVP, from the neutral's structure, from forms that the potential proposed and, with up to 8 atoms, from stretched and bent ones. It's the lowest form that any start reached, even if its bonds changed. Other isomers weren't searched for, and may lie lower.", "energies": "Differences of single points on those structures, with all electrons and scalar relativity (X2C), in x2c-TZVPPall with diffuse s, p and d functions (on H, x2c-TZVPall with a diffuse s). Each electronic state is the lowest found in ωB97X-D3(BJ), and the other methods start from it. Open shells are unrestricted, and so is a singlet where that was found to lower it. The main method is ωB97M-V, whose VV10 term is added after convergence, and B2GP-PLYP is a double hybrid. Each species has the spin that is lowest in ωB97M-V, unless all three other functionals put another lower. PBE0, and r²SCAN more so, tend to spread a hole or an extra electron too widely, which makes such ions too stable. An anion counts only if it holds its electron, in ωB97M-V and at its own structure, since the energy of one that doesn't depends on the basis.", "CCSD(T)": "On BHandHLYP's determinant of the same state, in x2c-QZVPPall with diffuse s to f functions (on H, x2c-TZVPPall with diffuse s and p). The empty orbitals are cut to the natural ones with fillings over about 10⁻⁴, and MP2 adds the rest. The valence is correlated, with the outer core of groups 1 to 12 and the filled d shell of groups 13 and 14. It isn't extrapolated to a complete basis.", "shared_terms": "Every method's value includes the same spin–orbit shift, from two-component X2C with Boettger's screening, in a split-valence basis, with 30% exact and 70% non-collinear Slater exchange, whose spin part is scaled where a transition metal's spin would otherwise change. In tests that scaling itself lowered a state by up to 0.14 eV (2% of an ionisation energy), and which states had it isn't recorded. The shift can also miss much of a degenerate level's lowering, which matters most in small radicals of heavy metals. Adiabatic values and thresholds are for 0 K, with the same unscaled zero-point energies. Vertical ones have none. An affinity is positive where the anion lies below the neutral.", "neutrals_whose_search_was_refined_in_PBE0-D3(BJ)_in_dft": ["YCl2(NEt2)", "YCl2", "NEt2"]}, "checks_against_measurements": ["On 24 measured vertical ionisation energies of transition metals' compounds (d⁰ and d¹⁰ halides and oxides, metallocenes and two carbonyls), ωB97M-V is off by a mean of 0.22 eV (2.3%), which passes the limit of 5% that was set beforehand, as do its trends. It had no case like this one, so this counts as unchecked.", "On 23 measured adiabatic ionisation energies of transition metals' compounds (small oxides, carbonyls, Cp compounds and three monofluorides), ωB97M-V is off by a mean of 0.22 eV (2.9%), which passes the limit of 5% that was set beforehand, as do its trends. It had no case like this one, so this counts as unchecked.", "On 36 measured adiabatic electron affinities of transition metals' compounds (mostly oxides and carbonyls, with only two halides), ωB97M-V is off by a mean of 0.20 eV (9.8%), which passes the limit of 12% that was set beforehand, as do its trends. It had no case like this one, so this counts as unchecked.", "On 14 measured vertical detachment energies (two thirds of them of metal halides' closed-shell anions), ωB97M-V is off by a mean of 0.13 eV (2.7%), but that is too few to judge. It gave no value for 1 more. Its mean signed error is -2.0%, and its largest is 0.22 eV. Its differences between related molecules are 17% off, and 5 of the 5 that are clearly not zero have the right sign. The other methods' mean errors are PBE0-D3(BJ) 11.1% on 14, r²SCAN-D4 15.0% on 14, B2GP-PLYP-D3(BJ) 5.4% on 14, CCSD(T) 1.2% on 14.", "On 16 measured thresholds of dissociative ionisation (of halomethanes, three hydrides and three carbonyls), ωB97M-V is off by a mean of 0.25 eV (2.1%), which passes the limit of 3% that was set beforehand, as do its trends. It had no case like this one, so this counts as unchecked.", "Vertical affinities and the other thresholds have no check of their own."], "check_of_the_search": "120 of these molecules, of up to 25 atoms, were drawn at random and calculated again from other starts, with twice the search. Of 63 main-group ones, 59 kept their ionisation energies and adiabatic affinity within 0.05 eV (about 0.5% of an ionisation energy), and in 1 a value changed by over 0.2 eV or only one search found the ion. Of 57 with a transition metal, 54 kept their ionisation energies and adiabatic affinity within 0.05 eV (about 0.5% of an ionisation energy), and in none a value changed by over 0.2 eV or only one search found the ion.", "check_in_a_second_code": "Psi4 1.11 repeated ωB97M-V's single points for 56 small molecules drawn at random, from its own first guess and with no search for the electronic state. Of 99 adiabatic ionisation energies and affinities, 88 agree within 0.02 eV (about 0.2% of an ionisation energy, or 1% of an affinity), and 9 differ by over 0.1 eV. In 8 of those Psi4's total energies are the higher, as they would be if it stopped in a higher state. The median difference is 0.3 meV. ", "ionisation": {"vertical_ionisation_energy": {"eV": {"ωB97M-V": 8.09, "PBE0-D3(BJ)": 7.93, "r²SCAN-D4": 7.84, "B2GP-PLYP-D3(BJ)": 8.12, "CCSD(T)": 8.21}, "agreement": "They agree on its sign, and span 0.37 eV (5% of ωB97M-V's).", "of_which_eV": {"spin–orbit": 0.0}}, "adiabatic_ionisation_energy": {"eV": {"ωB97M-V": 7.57, "PBE0-D3(BJ)": 7.44, "r²SCAN-D4": 7.37, "B2GP-PLYP-D3(BJ)": 7.61, "CCSD(T)": 7.7}, "agreement": "They agree on its sign, and span 0.33 eV (4% of ωB97M-V's).", "of_which_eV": {"zero-point": -0.03, "spin–orbit": 0.0}}, "the_ion's_relaxation_from_the_neutral's_structure_in_ωB97M-V_eV": -0.49, "the_orbital_that_is_emptied_in_ωB97M-V": {"percent_on": {"N 2p": 70, "H 1s": 17, "Y 4d": 4}, "rms_radius_Å": 1.6, "without_that_electron_it_is_a": "doublet"}}, "attachment": {"vertical_electron_affinity": {"eV": {"ωB97M-V": 0.09, "PBE0-D3(BJ)": 0.29, "r²SCAN-D4": 0.31, "B2GP-PLYP-D3(BJ)": 0.15, "CCSD(T)": 0.16}, "agreement": "They agree on its sign, and span 0.22 eV (244% of ωB97M-V's).", "of_which_eV": {"spin–orbit": 0.0}}, "adiabatic_electron_affinity": {"the_ion_is": "rearranged", "eV": {"ωB97M-V": 0.9, "PBE0-D3(BJ)": 1.02, "r²SCAN-D4": 1.07, "B2GP-PLYP-D3(BJ)": 0.96, "CCSD(T)": 1.06}, "agreement": "They agree on its sign, and span 0.17 eV (19% of ωB97M-V's).", "of_which_eV": {"zero-point": 0.01, "spin–orbit": 0.0}}, "anion's_vertical_detachment_energy": {"the_ion_is": "rearranged", "eV": {"ωB97M-V": 1.11, "PBE0-D3(BJ)": 1.23, "r²SCAN-D4": 1.24, "B2GP-PLYP-D3(BJ)": 1.19, "CCSD(T)": 1.26}, "agreement": "They agree on its sign, and span 0.15 eV (14% of ωB97M-V's).", "of_which_eV": {"spin–orbit": 0.0}}, "the_ion's_relaxation_from_the_neutral's_structure_in_ωB97M-V_eV": -0.8, "the_extra_electron's_orbital_in_the_relaxed_anion_in_ωB97M-V": {"percent_on": {"Y 5s": 43, "Y 4d": 30, "beyond the free atoms' filled and partly filled shells": 24}, "rms_radius_Å": 2.3, "without_that_electron_it_is_a": "singlet"}, "notes": ["YCl2(NEt2)⁻ has 1 stretched or broken Y–C bond (3.92 Å).", "A spectrum is unlikely to show the adiabatic value, since that form is so unlike the neutral, and a barrier may lie between them.", "In the search's def2-SVP, the lowest form with the neutral's bonds is a doublet 0.1 eV higher, which may not be a minimum."]}, "breaking": {"a_threshold_is": "The least energy that an electron has to bring, for two parts at rest in their lowest forms. An ion can appear later than that, since no barrier or rate of breaking is calculated, and attachment happens only at the molecule's resonances, which aren't calculated either. A negative threshold means that the step gives out energy. To break a bond into neutrals or an ion pair, an electron usually has to excite the molecule first, which can take several eV more than the energy given. Only the breaks that are listed were calculated, and another, such as one within a ligand or the loss of H2 or HX, may need less.", "breaks": [{"parts": [{"species": "YCl(NEt2)", "name": "chloro(diethylamido)yttrium", "spins": {"YCl(NEt2)": "doublet", "YCl(NEt2)⁺": "singlet", "YCl(NEt2)⁻": "singlet"}, "in_ωB97M-V_eV": {"adiabatic ionisation energy, to YCl(NEt2)⁺ (rearranged)": 5.44, "adiabatic electron affinity": 1.01}, "notes": ["YCl(NEt2) has 1 further Y–C contact at a bonding distance (2.87 Å).", "YCl(NEt2)⁺ has 1 new Y–C contact at a bonding distance (2.82 Å)."]}, {"species": "Cl", "name": "chlorine atom", "spins": {"Cl": "doublet", "Cl⁺": "triplet", "Cl⁻": "singlet"}, "in_ωB97M-V_eV": {"adiabatic ionisation energy": 12.99, "adiabatic electron affinity": 3.59}}], "thresholds": [{"bond dissociation energy at 0 K": "YCl2(NEt2) → YCl(NEt2) + Cl", "eV": {"ωB97M-V": 5.46, "PBE0-D3(BJ)": 5.3, "r²SCAN-D4": 5.33, "B2GP-PLYP-D3(BJ)": 5.4, "CCSD(T)": 5.38}, "agreement": "They agree on its sign, and span 0.16 eV (3% of ωB97M-V's).", "of_which_eV": {"zero-point": -0.02, "spin–orbit": -0.04}}, {"dissociative ionisation": "e⁻ + YCl2(NEt2) → YCl(NEt2)⁺ (rearranged) + Cl + 2 e⁻", "eV": {"ωB97M-V": 10.89, "PBE0-D3(BJ)": 10.78, "r²SCAN-D4": 10.81, "B2GP-PLYP-D3(BJ)": 10.88, "CCSD(T)": 10.91}, "agreement": "They agree on its sign, and span 0.13 eV (1% of ωB97M-V's).", "of_which_eV": {"zero-point": -0.01, "spin–orbit": -0.04}, "dissociation_energy_of_YCl2(NEt2)⁺_into_these_in_ωB97M-V_eV": 3.32}, {"dissociative ionisation": "e⁻ + YCl2(NEt2) → YCl(NEt2) + Cl⁺ + 2 e⁻", "eV": {"ωB97M-V": 18.44, "PBE0-D3(BJ)": 18.27, "r²SCAN-D4": 18.36, "B2GP-PLYP-D3(BJ)": 18.29, "CCSD(T)": 18.28}, "agreement": "They agree on its sign, and span 0.17 eV (1% of ωB97M-V's).", "of_which_eV": {"zero-point": -0.02, "spin–orbit": -0.01}, "dissociation_energy_of_YCl2(NEt2)⁺_into_these_in_ωB97M-V_eV": 10.87}, {"dissociative attachment": "e⁻ + YCl2(NEt2) → YCl(NEt2)⁻ + Cl", "eV": {"ωB97M-V": 4.45, "PBE0-D3(BJ)": 4.45, "r²SCAN-D4": 4.59, "B2GP-PLYP-D3(BJ)": 4.43, "CCSD(T)": 4.2}, "agreement": "They agree on its sign, and span 0.39 eV (9% of ωB97M-V's).", "of_which_eV": {"zero-point": -0.05, "spin–orbit": -0.04}, "dissociation_energy_of_YCl2(NEt2)⁻_into_these_in_ωB97M-V_eV": 5.34}, {"dissociative attachment": "e⁻ + YCl2(NEt2) → YCl(NEt2) + Cl⁻", "eV": {"ωB97M-V": 1.87, "PBE0-D3(BJ)": 1.78, "r²SCAN-D4": 1.76, "B2GP-PLYP-D3(BJ)": 1.89, "CCSD(T)": 1.86}, "agreement": "They agree on its sign, and span 0.13 eV (7% of ωB97M-V's).", "of_which_eV": {"zero-point": -0.02, "spin–orbit": 0.0}, "dissociation_energy_of_YCl2(NEt2)⁻_into_these_in_ωB97M-V_eV": 2.77}, {"ion pair": "e⁻ + YCl2(NEt2) → YCl(NEt2)⁺ (rearranged) + Cl⁻ + e⁻", "eV": {"ωB97M-V": 7.31, "PBE0-D3(BJ)": 7.26, "r²SCAN-D4": 7.24, "B2GP-PLYP-D3(BJ)": 7.37, "CCSD(T)": 7.39}, "agreement": "They agree on its sign, and span 0.15 eV (2% of ωB97M-V's).", "of_which_eV": {"zero-point": -0.01, "spin–orbit": 0.0}}]}, {"parts": [{"species": "YCl2", "name": "yttrium dichloride", "spins": {"YCl2": "doublet", "YCl2⁺": "singlet", "YCl2⁻": "singlet"}, "in_ωB97M-V_eV": {"adiabatic ionisation energy": 6.56, "adiabatic electron affinity": 1.59}}, {"species": "NEt2", "name": "diethylaminyl radical", "spins": {"NEt2": "doublet", "NEt2⁺": "singlet", "NEt2⁻": "singlet"}, "in_ωB97M-V_eV": {"adiabatic ionisation energy, to NEt2⁺ (rearranged)": 5.09, "adiabatic electron affinity": 0.66}, "notes": ["NEt2⁺ has 1 stretched or broken C–H bond (1.97 Å) and 1 new N–H contact at a bonding distance (1.02 Å).", "In the search's def2-SVP, the lowest form with the neutral's bonds is a triplet 3.6 eV higher, which may not be a minimum."]}], "thresholds": [{"bond dissociation energy at 0 K": "YCl2(NEt2) → YCl2 + NEt2", "eV": {"ωB97M-V": 3.84, "PBE0-D3(BJ)": 3.67, "r²SCAN-D4": 3.62, "B2GP-PLYP-D3(BJ)": 3.85, "CCSD(T)": 3.92}, "agreement": "They agree on its sign, and span 0.30 eV (8% of ωB97M-V's).", "of_which_eV": {"zero-point": -0.09, "spin–orbit": 0.0}}, {"dissociative ionisation": "e⁻ + YCl2(NEt2) → YCl2⁺ + NEt2 + 2 e⁻", "eV": {"ωB97M-V": 10.4, "PBE0-D3(BJ)": 10.25, "r²SCAN-D4": 10.14, "B2GP-PLYP-D3(BJ)": 10.48, "CCSD(T)": 10.56}, "agreement": "They agree on its sign, and span 0.42 eV (4% of ωB97M-V's).", "of_which_eV": {"zero-point": -0.08, "spin–orbit": 0.0}, "dissociation_energy_of_YCl2(NEt2)⁺_into_these_in_ωB97M-V_eV": 2.82}, {"dissociative ionisation": "e⁻ + YCl2(NEt2) → YCl2 + NEt2⁺ (rearranged) + 2 e⁻", "eV": {"ωB97M-V": 8.93, "PBE0-D3(BJ)": 8.84, "r²SCAN-D4": 8.88, "B2GP-PLYP-D3(BJ)": 8.91, "CCSD(T)": 9.03}, "agreement": "They agree on its sign, and span 0.19 eV (2% of ωB97M-V's).", "of_which_eV": {"zero-point": 0.04, "spin–orbit": 0.0}, "dissociation_energy_of_YCl2(NEt2)⁺_into_these_in_ωB97M-V_eV": 1.35}, {"dissociative attachment": "e⁻ + YCl2(NEt2) → YCl2⁻ + NEt2", "eV": {"ωB97M-V": 2.25, "PBE0-D3(BJ)": 2.31, "r²SCAN-D4": 2.43, "B2GP-PLYP-D3(BJ)": 2.33, "CCSD(T)": 2.28}, "agreement": "They agree on its sign, and span 0.18 eV (8% of ωB97M-V's).", "of_which_eV": {"zero-point": -0.1, "spin–orbit": 0.0}, "dissociation_energy_of_YCl2(NEt2)⁻_into_these_in_ωB97M-V_eV": 3.14}, {"dissociative attachment": "e⁻ + YCl2(NEt2) → YCl2 + NEt2⁻", "eV": {"ωB97M-V": 3.18, "PBE0-D3(BJ)": 3.09, "r²SCAN-D4": 3.02, "B2GP-PLYP-D3(BJ)": 3.18, "CCSD(T)": 3.18}, "agreement": "They agree on its sign, and span 0.16 eV (5% of ωB97M-V's).", "of_which_eV": {"zero-point": -0.17, "spin–orbit": 0.0}, "dissociation_energy_of_YCl2(NEt2)⁻_into_these_in_ωB97M-V_eV": 4.07}, {"ion pair": "e⁻ + YCl2(NEt2) → YCl2⁻ + NEt2⁺ (rearranged) + e⁻", "eV": {"ωB97M-V": 7.34, "PBE0-D3(BJ)": 7.48, "r²SCAN-D4": 7.69, "B2GP-PLYP-D3(BJ)": 7.39, "CCSD(T)": 7.39}, "agreement": "They agree on its sign, and span 0.35 eV (5% of ωB97M-V's).", "of_which_eV": {"zero-point": 0.03, "spin–orbit": 0.0}}]}], "notes": ["In ωB97M-V the lowest dissociative ionisation here is e⁻ + YCl2(NEt2) → YCl2 + NEt2⁺ (rearranged) + 2 e⁻, at 8.93 eV. It's the lowest in the other methods too.", "Of the thresholds given, the lowest whose ion keeps its own bonds is e⁻ + YCl2(NEt2) → YCl2⁺ + NEt2 + 2 e⁻, at 10.40 eV.", "In ωB97M-V the lowest dissociative attachment here is e⁻ + YCl2(NEt2) → YCl(NEt2) + Cl⁻, at 1.87 eV. It's the lowest in the other methods too."]}, "structures": [{"species": "YCl2(NEt2)", "spin": "singlet", "in_ωB97X-D3(BJ)": {"parts": [{"part": "Y", "count": 1, "Hirshfeld_charge_e": 0.68}, {"part": "Cl", "count": 2, "distances_Å": {"Y–Cl": 2.477}, "Hirshfeld_charge_e": -0.34}, {"part": "NEt2", "count": 1, "distances_Å": {"Y–N": 2.107}, "Hirshfeld_charge_e": 0.0}], "angles_degrees": {"Cl–Y–Cl": [126], "Cl–Y–N": [117]}, "zero_point_energy_eV": 3.82, "atoms_Å": "Y 0.000 0.000 0.000; Cl -0.349 0.161 -2.447; Cl 0.211 1.903 1.572; C -2.248 -1.731 0.913; C -1.062 -2.657 1.196; N 0.126 -1.941 0.811; C 1.421 -2.549 0.963; C 2.450 -1.536 0.454; H -2.167 -0.799 1.510; H -2.306 -1.485 -0.167; H -3.220 -2.173 1.174; H -1.056 -2.932 2.270; H -1.187 -3.601 0.627; H 1.515 -3.490 0.384; H 1.647 -2.802 2.020; H 2.281 -1.307 -0.620; H 2.415 -0.601 1.052; H 3.487 -1.893 0.520"}}, {"species": "YCl2(NEt2)⁺", "spin": "doublet", "⟨S²⟩_in_ωB97M-V": 0.75, "starts_relaxed": {"by the learned potential": 30, "by DFT": 2}, "in_ωB97X-D3(BJ)": {"parts": [{"part": "Y", "count": 1, "Hirshfeld_charge_e": 0.84, "Hirshfeld_spin": 0.03}, {"part": "Cl", "count": 2, "distances_Å": {"Y–Cl": 2.397}, "Hirshfeld_charge_e": -0.24, "Hirshfeld_spin": 0.01}, {"part": "NEt2", "count": 1, "distances_Å": {"Y–N": 2.328}, "Hirshfeld_charge_e": 0.64, "Hirshfeld_spin": 0.95}], "angles_degrees": {"Cl–Y–Cl": [128], "Cl–Y–N": [107, 110]}, "zero_point_energy_eV": 3.791, "atoms_Å": "Y 0.000 0.000 0.000; Cl -0.798 -0.096 -2.258; Cl -0.518 1.631 1.678; C -2.612 -1.908 1.026; C -1.414 -2.816 1.266; N -0.203 -2.136 0.903; C 1.077 -2.778 1.051; C 2.168 -1.818 0.576; H -2.546 -0.997 1.646; H -2.688 -1.632 -0.040; H -3.552 -2.411 1.293; H -1.333 -3.136 2.325; H -1.474 -3.755 0.679; H 1.087 -3.719 0.470; H 1.225 -3.068 2.109; H 2.065 -1.582 -0.504; H 2.199 -0.896 1.197; H 3.174 -2.250 0.671"}}, {"species": "YCl2(NEt2)⁻", "spin": "doublet", "⟨S²⟩_in_ωB97M-V": 0.75, "starts_relaxed": {"by the learned potential": 30, "by DFT": 3}, "in_ωB97X-D3(BJ)": {"parts": [{"part": "Y", "count": 1, "Hirshfeld_charge_e": 0.18, "Hirshfeld_spin": 0.9}, {"part": "Cl", "count": 1, "distances_Å": {"Y–Cl": 2.535}, "Hirshfeld_charge_e": -0.4, "Hirshfeld_spin": 0.02}, {"part": "Cl", "count": 1, "distances_Å": {"Y–Cl": 2.525}, "Hirshfeld_charge_e": -0.39, "Hirshfeld_spin": 0.02}, {"part": "NEt2", "count": 1, "distances_Å": {"Y–N": 2.149}, "Hirshfeld_charge_e": -0.39, "Hirshfeld_spin": 0.06}], "angles_degrees": {"Cl–Y–Cl": [114], "Cl–Y–N": [107, 113]}, "zero_point_energy_eV": 3.807, "atoms_Å": "Y 0.000 0.000 0.000; Cl -0.981 1.600 1.703; Cl 0.975 -2.099 1.010; C -1.413 -2.800 -1.853; C -2.148 -1.495 -2.138; N -1.539 -0.385 -1.450; C -2.105 0.904 -1.798; C -3.522 1.161 -1.270; H -1.877 -3.644 -2.390; H -1.420 -3.031 -0.775; H -0.357 -2.730 -2.163; H -3.216 -1.626 -1.857; H -2.151 -1.313 -3.238; H -2.087 1.060 -2.900; H -1.449 1.708 -1.394; H -3.534 1.076 -0.172; H -3.869 2.173 -1.543; H -4.242 0.436 -1.684"}}], "run_times": ["ωB97X-D3(BJ) relaxations of a neutral species, with its vibrations, and its single points in four functionals and with spin–orbit coupling, and its ions at that structure, its Hartree–Fock orbitals and its dipole in small fields, in PySCF, 2 runs (17 to 18 atoms): 1,347 to 1,635 s each on 8 vCPUs (AMD EPYC).", "CCSD(T) in a quadruple-zeta basis, in PySCF, 10 runs (17 to 18 atoms): 827 to 16,409 s each on 32 vCPUs (AMD EPYC, Intel Xeon).", "CCSD(T) in a quadruple-zeta basis, in PySCF, with no result as it ran out of memory, 2 runs: 7,093 to 7,529 s each on 32 vCPUs (Intel Xeon).", "CCSD(T) in a quadruple-zeta basis, in PySCF, 2 runs (18 atoms): 12,981 to 13,670 s each on 60 vCPUs (Intel Xeon).", "search over the ions' shapes, conformers and spins, with the learned potential OrbMol-v2, 4 runs (3 to 18 atoms): 22 to 168 s each on 4 vCPUs (AMD EPYC).", "ωB97X-D3(BJ) relaxations of a cation, with its vibrations, and its single points in four functionals and with spin–orbit coupling, in PySCF, 2 runs (17 to 18 atoms): 984 to 1,501 s each on 8 vCPUs (AMD EPYC, Intel Xeon).", "ωB97X-D3(BJ) relaxations of an anion, with its vibrations, and its single points in four functionals and with spin–orbit coupling, in PySCF, 2 runs (17 to 18 atoms): 1,285 to 1,979 s each on 8 vCPUs (Intel Xeon).", "search over shapes, conformers and spins, with the learned potential OrbMol-v2 (17 atoms): 48 s on 4 vCPUs (AMD EPYC).", "ωB97X-D3(BJ) relaxations of a neutral species, with its vibrations, and its single points in four functionals and with spin–orbit coupling, and its ions at that structure, its Hartree–Fock orbitals and its dipole in small fields, in PySCF, 3 runs (1 to 15 atoms): 20 to 705 s each on 4 vCPUs (AMD EPYC).", "CCSD(T) in a quadruple-zeta basis, in PySCF, 3 runs (1 atoms): 6 to 10 s each on 4 vCPUs (AMD EPYC).", "ωB97X-D3(BJ) relaxations of a cation, with its vibrations, and its single points in four functionals and with spin–orbit coupling, in PySCF, 3 runs (1 to 15 atoms): 14 to 371 s each on 4 vCPUs (AMD EPYC).", "ωB97X-D3(BJ) relaxations of an anion, with its vibrations, and its single points in four functionals and with spin–orbit coupling, in PySCF, 3 runs (1 to 15 atoms): 13 to 432 s each on 4 vCPUs (AMD EPYC).", "CCSD(T) in a quadruple-zeta basis, in PySCF, 9 runs (3 to 15 atoms): 49 to 854 s each on 8 vCPUs (AMD EPYC, Intel Xeon)."]}